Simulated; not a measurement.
{"formula": "CuZn2(PO4)2", "space_group": "P-1", "property": "band gap", "method": {"name": "HSE06, without phonons or spin–orbit coupling", "program": "dft", "known_error": "In our tests on nine magnetic oxides of copper, HSE06's gap was always wider than the measured one, by 1.4 eV on average."}, "notes": ["Whether the gap is direct is judged in the zone of the magnetic cell, which is twice as large as the crystal's primitive cell and folds its bands.", "Excitations within a partly filled d shell can absorb light far below this gap.", "The remaining notes are on the crystal's structure and ground state.", "r²SCAN can choose the wrong magnetic order, or give one to a crystal that really has none."], "caution": "The crystal's structure or ground state is in some doubt; see the notes after the results.", "structure": {"cell": {"a": 4.861, "b": 5.207, "c": 6.483, "alpha": 71.48, "beta": 86.68, "gamma": 67.84}, "sites": [["Cu", "1a", 0, 0, 0], ["Zn", "2i", 0.2816, 0.2492, 0.3092], ["P", "2i", 0.3579, 0.3556, 0.7742], ["O", "2i", 0.1452, 0.6662, 0.6593], ["O", "2i", 0.2338, 0.225, 0.9916], ["O", "2i", 0.3358, 0.6379, 0.1727], ["O", "2i", 0.401, 0.1556, 0.633]], "relaxed_in": "r²SCAN", "starting_structure": "a calculated one from the Open Quantum Materials Database"}, "values": {"band_gap_eV": 4.03, "gap_type": "indirect, but nearly direct", "least_direct_gap_eV": 4.04, "sizes_of_the_largest_moments_within_atomic_spheres_μB": {"Cu": 0.77}}, "ground_state": {"method": "r²SCAN", "program": "dft", "energy_above_hull_meV_per_atom": 0, "band_gap_eV": 1.77, "magnetic_order": "antiferromagnetic", "kind_of_order_is_decided_in_this_method": false}, "notes_on_the_results": {"notes": ["The remaining notes are on the crystal's structure and ground state.", "The magnetic order is undecided, since the lowest states are too close to rank with confidence.", "The gap depends on the order: in r²SCAN and on the same k-points, another state, with a net moment of 1.0 μB per formula unit, has a gap that is 0.11 eV narrower."]}, "run_times": {"this_property": ["HSE06 single point with band energies (26 atoms, 32 k-points, bands at 5 k-points, spin-polarised): 83 s on 16 vCPUs (AMD EPYC)."]}}